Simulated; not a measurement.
{"formula": "Hf2CuGe4", "space_group": "Cmcm", "property": "Seebeck coefficient against doping and temperature", "of": {"carriers": "electrons"}, "method": {"name": "Boltzmann equation at a constant relaxation time, on HSE06's bands with spin–orbit coupling, as our own script fitted them to its levels and r²SCAN's", "program": "The DFT code and BoltzTraP2 26.3.1", "known_error": "In our tests on five undoped semimetals at 300 K, it had the wrong sign in two, and missed the measured coefficients by 8 to 79 μV/K, while it gave another, Fe₂VAl, a false gap of about 1 eV. In later tests with the DFT code on ScAs and WSi₂, whose bands overlap by over 1 eV, it had the right signs, and missed their small coefficients by up to 7 μV/K. Our only test on a doped crystal whose bands overlap by over 0.1 eV in r²SCAN was Cu₃SbSe₄, which is really a semiconductor, and there it missed measured coefficients by up to 370 μV/K."}, "notes": ["Each mass is that of one parabolic band with as many electrons and the same conductivity or Seebeck coefficient. Those are of the electrons alone, and count the undoped crystal's own among them.", "The values without an axis are for grains of all orientations side by side.", "While one sign of carrier conducts, the coefficient depends on how the relaxation time changes with energy, and not on its length. The second set of values has scattering in proportion to the density of states, which in doped crystals missed measurements by more, nearly always falling short, and sometimes had the wrong sign. Among undoped semimetals it had the measured sign in CoSi, NbP, NbAs, TaAs and ScAs, but on r²SCAN's bands not in Fe₂VAl.", "Doping only moves the Fermi level in the static crystal's bands, which is crude at 10²¹ per cm³. Phonon drag and polarons are left out, and whether the crystal can be so doped or so heated isn't calculated."], "caution": "Some of these results are doubtful; see the notes after them.", "structure": {"cell": {"a": 3.775, "b": 33.228, "c": 3.754}, "sites": [["Hf", "4c", 0, 0.0479, 0.25], ["Hf", "4c", 0, 0.3222, 0.25], ["Cu", "4c", 0, 0.7499, 0.25], ["Ge", "4c", 0, 0.2024, 0.25], ["Ge", "4c", 0, 0.473, 0.25], ["Ge", "4c", 0, 0.6132, 0.25], ["Ge", "4c", 0, 0.8865, 0.25]], "relaxed_in": "r²SCAN", "starting_structure": "a measured one from the Crystallography Open Database"}, "values": {"seebeck_coefficient_microvolt_per_K": null}, "ground_state": {"method": "r²SCAN", "program": "dft", "energy_above_hull_meV_per_atom": 0, "magnetic_order": "none"}, "notes_on_the_results": {"notes": ["The interpolation misses further points by about 16 meV, which is more than our check allows. So the figures are only a guide, and aren't counted as this crystal's values.", "The bands are r²SCAN's, corrected by a fit to HSE06's own levels at 51 k-points. Near the edges the fit misses a point that is left out of it by about 8 meV, on average.", "The bands have an overlap of 3.43 eV, against an overlap of 2.53 eV in r²SCAN with spin–orbit coupling. A narrow gap or an overlap can change much with the method, and these results with it.", "Within 0.3 eV of their bottom, the conduction bands have minima at the zone-boundary point k = (0.5, 0.5, 0.5) (one valley). Here k is in the reciprocal axes of the conventional cell. Valleys with a barrier of under 15 meV between them count as one.", "BoltzTraP2 interpolated the bands from 762 k-points that symmetry leaves distinct, and misses further points in and around the overlap by about 16 meV.", "If the real crystal has a gap, even HSE06 may leave it too narrow or closed, since the structure was relaxed without one, which can move the bonds that set it.", "The undoped crystal's own electrons and holes change the coefficient by 10 μV/K or more up to 10²⁰ per cm³ at 300 K, up to 10²⁰ at 600 K and up to 10²¹ at 900 K, and the second set's often at heavier doping and lower temperature too. Those values, of which some even have their sign reversed, hang on the overlap, and on giving electrons and holes the same relaxation time.", "The undoped values hang on the overlap, and the coefficient above all on the assumption that electrons and holes have the same relaxation time. At 300, 600 and 900 K the two sets disagree even in its sign, so the bands alone don't settle it.", "No doping that was calculated gives the coefficient the carriers' own sign, so they have no power factor."]}, "run_times": {"this_property": ["r²SCAN+SOC single point with band energies, 21 runs (14 atoms, 216 k-points): from 49 s (bands at 36 k-points) to 88 s (bands at 50 k-points) on 16 vCPUs, summing to 22 min.", "Gaussian-process model of a hybrid's correction to the bands, 4 runs: 1 to 2 s each on 4 vCPUs (Intel Xeon), summing to 6 s.", "HSE06+SOC single point with band energies, 7 runs (14 atoms, 25 k-points, bands at 6 k-points, light settings): 55 s to 2.7 min each on 32 vCPUs, summing to 11 min.", "BoltzTraP2, band interpolation and Boltzmann transport (14 atoms, 29 bands, 762 irreducible k-points): 31 s on 4 vCPUs (Intel Xeon).", "BoltzTraP2, band interpolation and search for valleys (14 atoms, 29 bands, 762 irreducible k-points): 18 s on 4 vCPUs (Intel Xeon).", "Together these used 12 vCPU-hours."]}}